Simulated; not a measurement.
{"formula": "Ru2HfSn", "space_group": "Fm-3m", "property": "relaxed structure and ground state", "method": {"name": "MS2", "program": "VASP 6.6.1", "in_general": "The crystal is relaxed with density functional theory in VASP, a plane-wave PAW code, using MS2, a meta-GGA functional, with spin. DFT starts from a learned potential's guess (PET-MAD or PET-OMat) where that lies near the starting structure, and from the starting structure too where the guess goes far. A few collinear magnetic orders are tried wherever a moment survives, and the relaxation keeps the starting symmetry unless such an order lowers it. All this is at 0 K, for perfectly ordered crystals, without zero-point energy, spin–orbit coupling, a Hubbard U or long-range dispersion forces. VASP gives the energies, forces and stresses, and our own optimiser moves the atoms and the cell, with the stress corrected for the finite cutoff. In our tests, runs on one structure settled in states up to 0.17 eV per atom apart, and volumes were up to 8% too small."}, "values": {"volume_Å3_per_atom": 16.18, "density_g_per_cm3": 12.81, "formation_energy_eV_per_atom": -0.73, "band_gap_eV": 0.16, "least_direct_gap_eV": 0.24, "magnetic_order": "none"}, "structure": {"cell": {"a": 6.373}, "sites": [["Ru", "8c", 0.25, 0.25, 0.25], ["Hf", "4a", 0, 0, 0], ["Sn", "4b", 0.5, 0.5, 0.5]], "relaxed_in": "MS2", "starting_structure": "a calculated one from the Materials Project", "before_relaxation": {"space_group": "Fm-3m", "cell": {"a": 6.402}, "sites": [["Ru", "8c", 0.25, 0.25, 0.25], ["Hf", "4a", 0, 0, 0], ["Sn", "4b", 0.5, 0.5, 0.5]]}}, "notes_on_the_results": {"notes": ["Relaxed Ru₂HfSn: space group Fm-3m, 4 atoms in the primitive cell, 16.18 Å³ per atom, 12.81 g/cm³", "Neighbours: Ru has 4 Hf at 2.76 Å, 4 Sn at 2.76 Å and 6 Ru at 3.19 Å. Hf has 8 Ru at 2.76 Å and 6 Sn at 3.19 Å. Sn has 8 Ru at 2.76 Å and 6 Hf at 3.19 Å.", "Formation energy: −0.730 eV per atom, from hcp Ru (space group P6_3/mmc), hcp Hf (space group P6_3/mmc) and white Sn (space group I4_1/amd; MS2 puts this form 43 meV per atom lower than grey Sn).", "Magnetism: no moments survive from a start with parallel spins.", "Band gap (MS2): 0.16 eV, indirect, from Γ to X. The least direct gap is 0.24 eV, at Γ."]}, "run_times": {"this_calculation": ["The learned potential PET-MAD, first guess at the structure, which DFT may not use (4 atoms): 13 s on 4 vCPUs (AMD EPYC).", "VASP, MS2 single point, 3 runs (4 atoms): from 50 s (4×4×4 k-mesh, spin-polarised, light settings) to 81 s (8×8×8 k-mesh) on 4 vCPUs, summing to 3.4 min.", "The learned potential PET-OMat, finite-difference Hessian to precondition DFT's relaxation (4 atoms): 10 s on 4 vCPUs (AMD EPYC).", "VASP, MS2 relaxation (4 atoms, 5×5×5 k-mesh, 3 steps): 2.0 min on 4 vCPUs (AMD EPYC).", "VASP, MS2 single point with band energies (4 atoms, 7×7×7 k-mesh, bands at 82 k-points): 4.5 min on 4 vCPUs (AMD EPYC).", "Together these used 41 vCPU-minutes."]}}